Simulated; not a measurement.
{"property": "hyperfine couplings of a paramagnetic defect, as ESR and ENDOR would see them", "host": "diamond", "formula": "C", "defect": "S on a site of C next to an interstitial C", "symbol": "S_C–C_i", "charge": 1, "spin_S": "1/2", "method": "Every coupling is calculated by DFT, and not measured, in the plane-wave PAW program VASP 6.6.1 (a patched build), with the tensors as in Szász, Hornos, Marsman and Gali (Phys. Rev. B 88, 075202). Each is under its method's name: the screened hybrid HSE06; DD-PBE0, an unscreened hybrid with a share of 1/ε∞ = 0.173 of exact exchange (with ε∞ from r²SCAN in our DFT code); the meta-GGA r²SCAN; or the GGA PBEsol. With less exact exchange a trapped carrier tends to spread further. The cell has 216 sites, on r²SCAN's lattice from our DFT code, with the Γ point alone, a cutoff of 400 eV and the PAW files C and S_GW. The starting structure and the spin came from an earlier search over sites, shapes and spins, in r²SCAN and HSE06 in our DFT code. Further HSE06 relaxations in that program led to a lower state, which is the one used here. HSE06 relaxed it at that spin, aiming at forces under 0.05 eV/Å. Each method was then made self-consistent at that one structure and spin, from HSE06's orbitals. The contact term includes VASP's perturbative term for the core's polarisation at C, which VASP finds with a GGA's potential in every method. It leaves out the frozen core's polarisation at S. The calculation is scalar-relativistic, with no spin–orbit coupling, and so has no g shift and no orbital term. It has no vibrations either. Nuclear spins, moments and abundances are from EasySpin's table, after Stone (IAEA INDC(NDS)-0658 and 0650).", "lab_check": "For nuclei other than transition-metal guests' own, the method passed its check against 73 measured couplings of 45 centres: HSE06's median error in a coupling's size was 7%, with 65 within 30%. DD-PBE0's was 7%, r²SCAN's 10% and PBEsol's 19%. HSE06's median error in 16 measured quadrupole couplings' sizes was 8%, and 58 of 71 centres had the point group of their source's model. Signs weren't checked, and many of the measured values were read from abstracts or from others' tables. Another 8 measured centres have no finished calculation.", "known_error": "In tests in HSE06 on a few centres, the largest coupling of the atom with the most spin changed by up to 7% in a cell twice as large (5 centres, in SiC, AlN, Si₃N₄ and HfO₂), by up to 3% with a higher cutoff and finer grids (9 centres), and by under 1% when relaxed further (10). In the first two of those tests, weaker couplings changed by up to 11% and 6%. All of those were at the Γ point. For five more centres in smaller cells of InGaZnO₄, In₂O₃ and ZnO, three of them at a mean-value point, the higher cutoff and finer grids changed none by over 4%. In narrower gaps the spin reaches further, and the errors are larger: for Se⁺ in Si, in PBEsol, 512 sites on a mesh changed the nearest Si's coupling by about 20%, and a weaker one by over a factor of two. Each PAW file was tested on a few small radicals or free ions, against all-electron X2C in PySCF in the same functional, with the coupling's operator by our own code. Each isotope below has VASP's error in a for the worst test with s-like spin, and for the worst with pure p or d spin, whose a comes from polarisation alone, where there was such a test. Those errors are percentages of the all-electron HSE06 value, and a positive one lies on the side away from zero. With p or d spin, much of r²SCAN's and PBEsol's difference from HSE06 in a is this error in the core's treatment, so b and the atoms' spins compare the functionals more fairly. The field gradients weren't tested in that way. Quadrupole couplings of B, Zn, Ga, Ge and In may be somewhat off. Searching 61 defects again, with three times the random moves, found a lower state at 7 of their 183 stable charges (4%).", "definitions": "Couplings are for H = S·A·I, with the state's whole spin S, and include the sign of the isotope's magnetic moment. The isotropic part a is the contact term. The axial part b is half of the dipolar principal value of largest size, so an axial tensor has a + 2b along its axis and a − b across it. At g = 2, 28.0 MHz splits a line by 1 mT. Vzz is the electric field gradient's principal value of largest size, and η is |Vxx − Vyy|/|Vzz|. In the methods other than HSE06, b and Vzz are from the principal values whose axes lie nearest to HSE06's. An atom's spin is the net spin, in electrons, of all the space that is nearer to it than to any other atom, so a vacancy's is shared among its neighbours. The parts by angular momentum are those within its PAW sphere, which misses much of a diffuse orbital and can take in some of a neighbour's. Places are in Å from the defect's middle. They and the axes are in the Cartesian frame of the primitive cell below. A small v is a vacancy.", "structure_in_HSE06": {"in_words": "One S lies 0.33 Å from a 4-fold site of C, with 5 C at 1.72 to 1.91 Å. One C lies 0.70 Å from a 4-fold site of C, with 3 C at 1.33 to 1.46 Å and 1 S at 1.91 Å. Those two atoms are 1.91 Å apart. Of the host's other atoms, these have drawn apart: C–C from 1.54 to 2.22 Å and C–C from 1.54 to 2.22 Å.", "atoms_as_element_x_y_z_spin": ["C 0.34 -0.60 0.34 0.00", "S -0.96 -0.07 -0.96 0.01", "C 0.62 0.67 0.62 0.66", "C -0.37 -1.10 1.50 0.04", "C 1.50 -1.10 -0.37 0.04", "C -2.17 -1.01 -0.18 0.00", "C -0.18 -1.01 -2.17 0.00", "C -0.24 1.34 -0.25 0.00", "C -2.09 0.92 -2.09 0.00", "C -1.28 -1.94 0.65 0.01", "C 0.65 -1.94 -1.28 0.01"]}, "spin_on_all_atoms_by_element": {"HSE06": {"C": 0.99, "S": 0.01}, "DD-PBE0": {"C": 0.99, "S": 0.01}, "r²SCAN": {"C": 0.99, "S": 0.01}, "PBEsol": {"C": 0.99, "S": 0.01}}, "isotopes": {"¹³C": {"I": "1/2", "γ/2π_MHz/T": 10.708, "natural_abundance_percent": 1.07, "tests_on_radicals": {"with s-like spin": {"all_electron_a_in_HSE06_MHz": 288, "VASP's_error_percent": {"HSE06": 1, "r²SCAN": 9, "PBEsol": 5}}, "with pure p spin": {"all_electron_a_in_HSE06_MHz": 83.2, "VASP's_error_percent": {"HSE06": 5, "r²SCAN": 40, "PBEsol": 19}}, "VASP's_error_in_b_in_HSE06_percent": 3}}, "³³S": {"I": "3/2", "γ/2π_MHz/T": 3.272, "Q_barn": -0.0678, "natural_abundance_percent": 0.76, "tests_on_radicals": {"with s-like spin": {"all_electron_a_in_HSE06_MHz": 230, "VASP's_error_percent": {"HSE06": 1, "r²SCAN": -3, "PBEsol": 3}}, "with pure p spin": {"all_electron_a_in_HSE06_MHz": 34.3, "VASP's_error_percent": {"HSE06": -1, "r²SCAN": -18, "PBEsol": 18}}, "VASP's_error_in_b_in_HSE06_percent": 0}}}, "about_the_shells": "No symmetry was imposed on the runs. The approximate point group has those of the crystal's operations that keep the nearby atoms within 0.07 Å (0.2 Å in a flexible network, if its bonds match), and the main spins and their couplings within 15%, in HSE06 or on a mesh if one was run. Spins and tensors are averaged over it, since the supercell and its k-point often have less symmetry than the defect. Where they split like nuclei by more than that, the group found is too low. A shell is the nuclei of one element that lie about as far from the defect's middle and whose principal values match within about 5% of the largest, by symmetry or by chance. Its values are their mean, and its place, neighbours and axis are those of one of them. Only the defect's own atoms, those with the most spin and the most strongly coupled are given, and none that lies nearly as close to the defect's image in the next cell. The values are for one frozen structure, whose spin can be gathered on fewer atoms than ESR finds. A real centre that hops or tunnels between like distortions shows their average, and one on another of the host's sites may differ.", "approximate_point_group": "Cs", "shells": [{"nucleus": "¹³C", "count": 1, "role": "the defect's own and the one with the most spin in HSE06", "place_Å": "0.62 0.67 0.62", "neighbours": "3 C at 1.33 to 1.40 Å", "spin_on_each_atom": {"HSE06": 0.662, "DD-PBE0": 0.651, "r²SCAN": 0.666, "PBEsol": 0.604}, "spin_in_its_sphere_in_HSE06": {"s": 0.026, "p": 0.429}, "isotropic_a_MHz": {"HSE06": 82.9, "DD-PBE0": 74.1, "r²SCAN": 131, "PBEsol": 49.6}, "core's_part_of_a_in_HSE06_MHz": -94.6, "axial_b_MHz": {"HSE06": 79.7, "DD-PBE0": 79.0, "r²SCAN": 82.3, "PBEsol": 73.4}, "principal_values_in_HSE06_MHz": [242, 3.82, 2.45], "axis_of_b_in_HSE06": "0.71 0.00 -0.71"}, {"nucleus": "¹³C", "count": 1, "role": "the defect's own", "place_Å": "0.34 -0.60 0.34", "from_the_nearest_atom_with_the_most_spin_Å": 1.33, "neighbours": "3 C at 1.33 to 1.46 Å and 1 S at 1.91 Å", "spin_on_each_atom": {"HSE06": 0.001, "DD-PBE0": 0.003, "r²SCAN": -0.004, "PBEsol": 0.009}, "spin_in_its_sphere_in_HSE06": {"s": -0.004, "p": -0.014}, "isotropic_a_MHz": {"HSE06": -26.3, "DD-PBE0": -24.2, "r²SCAN": -25.1, "PBEsol": -18.9}, "core's_part_of_a_in_HSE06_MHz": 2.48, "axial_b_MHz": {"HSE06": -2.11, "DD-PBE0": -2.15, "r²SCAN": -1.99, "PBEsol": -2.26}, "principal_values_in_HSE06_MHz": [-30.5, -25.0, -23.3], "axis_of_b_in_HSE06": "0.68 -0.28 0.68"}, {"nucleus": "³³S", "count": 1, "role": "the defect's own", "place_Å": "-0.96 -0.07 -0.96", "from_the_nearest_atom_with_the_most_spin_Å": 2.35, "neighbours": "5 C at 1.72 to 1.91 Å", "spin_on_each_atom": {"HSE06": 0.006, "DD-PBE0": 0.007, "r²SCAN": 0.008, "PBEsol": 0.009}, "spin_in_its_sphere_in_HSE06": {"p": 0.003, "d": 0.002}, "isotropic_a_MHz": {"HSE06": -0.24, "DD-PBE0": -0.41, "r²SCAN": -0.47, "PBEsol": -1.13}, "axial_b_MHz": {"HSE06": -0.26, "DD-PBE0": -0.27, "r²SCAN": -0.31, "PBEsol": -0.32}, "principal_values_in_HSE06_MHz": [-0.76, 0.09, -0.04], "axis_of_b_in_HSE06": "-0.23 0.95 -0.23", "quadrupole_coupling_eQVzz/h_MHz": {"HSE06": 1.94, "DD-PBE0": 1.91, "r²SCAN": 2.01, "PBEsol": 2.09}, "η_in_HSE06": 0.62}, {"nucleus": "¹³C", "count": 2, "place_Å": "1.50 -1.10 -0.37", "from_the_nearest_atom_with_the_most_spin_Å": 2.22, "neighbours": "4 C at 1.46 to 1.58 Å", "spin_on_each_atom": {"HSE06": 0.042, "DD-PBE0": 0.042, "r²SCAN": 0.043, "PBEsol": 0.041}, "spin_in_its_sphere_in_HSE06": {"s": 0.009, "p": 0.025}, "isotropic_a_MHz": {"HSE06": 64.7, "DD-PBE0": 64.3, "r²SCAN": 68.8, "PBEsol": 64.6}, "core's_part_of_a_in_HSE06_MHz": -4.15, "axial_b_MHz": {"HSE06": 5.63, "DD-PBE0": 5.58, "r²SCAN": 5.73, "PBEsol": 5.36}, "principal_values_in_HSE06_MHz": [76.0, 59.7, 58.5], "axis_of_b_in_HSE06": "-0.51 0.76 0.41"}, {"nucleus": "¹³C", "count": 2, "place_Å": "2.43 1.87 0.61", "from_the_nearest_atom_with_the_most_spin_Å": 2.17, "neighbours": "4 C at 1.50 to 1.56 Å", "spin_on_each_atom": {"HSE06": 0.034, "DD-PBE0": 0.034, "r²SCAN": 0.035, "PBEsol": 0.035}, "spin_in_its_sphere_in_HSE06": {"s": 0.006, "p": 0.017}, "isotropic_a_MHz": {"HSE06": 43.1, "DD-PBE0": 42.5, "r²SCAN": 46.1, "PBEsol": 40.8}, "core's_part_of_a_in_HSE06_MHz": -2.79, "axial_b_MHz": {"HSE06": 4.08, "DD-PBE0": 4.07, "r²SCAN": 4.15, "PBEsol": 3.97}, "principal_values_in_HSE06_MHz": [51.3, 39.4, 38.7], "axis_of_b_in_HSE06": "0.65 0.61 -0.46"}, {"nucleus": "¹³C", "count": 2, "place_Å": "0.63 1.95 -1.25", "from_the_nearest_atom_with_the_most_spin_Å": 2.26, "neighbours": "4 C at 1.46 to 1.58 Å", "spin_on_each_atom": {"HSE06": 0.027, "DD-PBE0": 0.027, "r²SCAN": 0.027, "PBEsol": 0.026}, "spin_in_its_sphere_in_HSE06": {"s": 0.004, "p": 0.014}, "isotropic_a_MHz": {"HSE06": 27.3, "DD-PBE0": 26.4, "r²SCAN": 28.6, "PBEsol": 23.6}, "core's_part_of_a_in_HSE06_MHz": -2.47, "axial_b_MHz": {"HSE06": 3.32, "DD-PBE0": 3.28, "r²SCAN": 3.34, "PBEsol": 3.08}, "principal_values_in_HSE06_MHz": [34.0, 24.3, 23.7], "axis_of_b_in_HSE06": "-0.42 -0.60 0.68"}, {"nucleus": "¹³C", "count": 1, "place_Å": "-0.24 1.34 -0.25", "from_the_nearest_atom_with_the_most_spin_Å": 1.4, "neighbours": "3 C at 1.40 to 1.46 Å and 1 S at 1.73 Å", "spin_on_each_atom": {"HSE06": 0.001, "DD-PBE0": 0.003, "r²SCAN": -0.004, "PBEsol": 0.008}, "spin_in_its_sphere_in_HSE06": {"s": -0.004, "p": -0.018}, "isotropic_a_MHz": {"HSE06": -29.2, "DD-PBE0": -27.3, "r²SCAN": -31.2, "PBEsol": -21.3}, "core's_part_of_a_in_HSE06_MHz": 3.49, "axial_b_MHz": {"HSE06": -1.27, "DD-PBE0": -1.33, "r²SCAN": -1.14, "PBEsol": -1.51}, "principal_values_in_HSE06_MHz": [-31.7, -28.0, -27.9], "axis_of_b_in_HSE06": "0.36 0.86 0.36"}, {"nucleus": "¹³C", "count": 1, "place_Å": "1.56 1.08 1.56", "from_the_nearest_atom_with_the_most_spin_Å": 1.39, "neighbours": "4 C at 1.39 to 1.55 Å", "spin_on_each_atom": {"HSE06": 0.001, "DD-PBE0": 0.003, "r²SCAN": -0.004, "PBEsol": 0.011}, "spin_in_its_sphere_in_HSE06": {"s": -0.004, "p": -0.015}, "isotropic_a_MHz": {"HSE06": -25.0, "DD-PBE0": -23.1, "r²SCAN": -25.6, "PBEsol": -17.8}, "core's_part_of_a_in_HSE06_MHz": 2.83, "axial_b_MHz": {"HSE06": -1.82, "DD-PBE0": -1.82, "r²SCAN": -1.7, "PBEsol": -1.94}, "principal_values_in_HSE06_MHz": [-28.7, -24.3, -22.1], "axis_of_b_in_HSE06": "0.00 1.00 0.00"}], "agreement_between_methods": {"about": "Each is against HSE06. The overlap is 1 − Σ|s − s′|/Σ(|s| + |s′|) over all atoms, and is 1 where their spins are the same. The counts and the mean are over the shells above that have a principal value of 5 MHz or more in HSE06, and the mean is of the changes' sizes, in the principal value whose axis lies nearest to that of HSE06's largest.", "DD-PBE0": {"overlap_of_the_atoms'_spins": 0.99, "shells_with_the_same_sign_of_a": "7 of 7", "same_strongest_shell": true, "mean_change_in_the_largest_principal_value_percent": 4}, "r²SCAN": {"overlap_of_the_atoms'_spins": 0.98, "shells_with_the_same_sign_of_a": "7 of 7", "same_strongest_shell": true, "mean_change_in_the_largest_principal_value_percent": 7}, "PBEsol": {"overlap_of_the_atoms'_spins": 0.94, "shells_with_the_same_sign_of_a": "7 of 7", "same_strongest_shell": true, "mean_change_in_the_largest_principal_value_percent": 15}}, "host_crystal": {"space_group": "Fd-3m", "primitive_cell_Å": ["0.0000 1.7799 -1.7799", "-1.7799 -1.7799 0.0000", "0.0000 1.7799 1.7799"], "supercell_matrix": [[-3, 0, 3], [-3, 0, -3], [-3, -6, -3]], "nearest_image_Å": 10.7}, "run_times": ["a rough start in PBEsol or PBEsol+U, an HSE06 relaxation, and the couplings in HSE06 and then in the three other methods, in VASP (217 atoms): 2,774 s on 16 vCPUs (AMD EPYC)."]}